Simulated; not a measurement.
{"formula": "Rb2Ni3S4", "space_group": "Fmmm", "property": "relaxed structure and formation energy", "method": {"name": "r²SCAN", "program": "dft", "known_error": "On compounds other than oxides and halides in our tests, it missed measured formation enthalpies by 0.06 eV per atom and volumes by 1.6% on average. Its competing phases and elements may have used one too. Put on one zero, their energies agreed within 0.13 meV per atom in nine of ten, but about one magnetic run in fifty ended in another state."}, "notes": ["A learned potential took the relaxation's first steps, and DFT finished it. No distortion of lower symmetry was looked for, except any that an order of spins or orbitals brings, so the crystal may be unstable against one.", "The hull is built from a list of measured and predicted phases of these elements, in the same method. Most of those were relaxed by a learned potential and then loosely by DFT, which in a few left the potential's cell as it was.", "In our tests the cohesive energies of 22 transition metals missed by 0.4 eV per atom on average, and a compound carries its elements' errors in proportion.", "A label such as Ni1 counts that element's sites, in the structure's order.", "The formation energy is relative to bcc Rb, ferromagnetic fcc Ni and orthorhombic S₈."], "structure": {"cell": {"a": 5.865, "b": 9.934, "c": 13.804}, "sites": [["Rb", "8i", 0, 0, 0.3383], ["Ni", "4a", 0, 0, 0], ["Ni", "8e", 0.25, 0.25, 0], ["S", "16m", 0, 0.1677, 0.1037]], "relaxed_in": "r²SCAN", "before_relaxation": {"source": "a calculated one from the Materials Project", "space_group": "Fmmm", "cell": {"a": 5.862, "b": 9.937, "c": 13.758}, "sites": [["Rb", "8i", 0, 0, 0.3379], ["Ni", "4a", 0, 0, 0], ["Ni", "8e", 0.25, 0.25, 0], ["S", "16m", 0, 0.1676, 0.104]]}}, "values": {"formation_energy_eV_per_atom": -0.878, "energy_above_hull_meV_per_atom": 0, "cohesive_energy_eV_per_atom": 3.91, "band_gap_eV": 1.02, "gap_is_direct": false, "least_direct_gap_eV": 1.2, "density_g_per_cm3": 3.93, "volume_Å3_per_atom": 22.34, "magnetic_order": "none", "dimensions_of_bonding": 3, "is_polar": false, "nearest_neighbours_Å": {"Ni–S": 2.2, "Rb–S": 3.4}, "neighbours": {"Rb": "8 S (2 at 3.40, 4 at 3.47 and 2 at 3.64 Å) and 6 Ni (4 at 3.65 and 2 at 3.69 Å)", "Ni1": "4 S at 2.20 Å [NiS₄ square, angles 81 to 99°]", "Ni2": "4 S at 2.21 Å [NiS₄ square, angles 81 to 99°]", "S": "3 Ni (1 at 2.20 and 2 at 2.21 Å) and 4 Rb (1 at 3.40, 2 at 3.47 and 1 at 3.64 Å)"}, "shortest_distances_of_other_pairs_Å": {"Ni–Ni": 2.88, "Rb–Rb": 3.81}, "lowest_mixture_of_other_formulas": [{"formula": "RbNi2S3", "space_group": "R-3m", "share_of_atoms": 0.444, "formation_energy_eV_per_atom": -0.752, "structure_is_from": "Alexandria"}, {"formula": "RbNi2S2", "space_group": "I4/mmm", "share_of_atoms": 0.37, "formation_energy_eV_per_atom": -0.735, "structure_is_by_analogy": true}, {"formula": "Rb2NiS2", "space_group": "Immm", "share_of_atoms": 0.185, "formation_energy_eV_per_atom": -0.993, "structure_is_by_analogy": true}], "energy_above_that_mixture_meV_per_atom": -88}, "measured": ["Measurements find no magnetic order, down to 2 K, by magnetic susceptibility, on single crystals (Du et al., arXiv:2403.05001, 2024)."], "notes_on_the_results": {"notes": ["Through its 4 S, each Ni shares edges with 4 Ni. That count leaves out Rb.", "Another structure of this formula, one built by analogy with a form of K₂Ni₃S₄, in space group Fddd, is level with the crystal, and has nearly the same volume.", "The relaxed crystal is itself among the listed phases, one from the Materials Project, and the Materials Project or the COD lists a sample in its space group.", "No moments survive from a start with parallel spins.", "The band gap is indirect, from a point near k = (0.69, 0.01, 0.01) to a point near k = (0.41, 0.01, 1). The least direct gap lies at a point near k = (0.48, 0.04, 1). Here k is in the reciprocal axes of the conventional cell.", "At its size, the gap in r²SCAN is typically 20 to 40% too narrow, by our tests, and can be under half the real one."]}, "run_times": {"relaxation_and_ground_state": ["r²SCAN single point, 2 runs (9 atoms): 11 s (48 k-points, spin-polarised) and 12 s (192 k-points) on 4 vCPUs (AMD EPYC).", "r²SCAN relaxation (9 atoms, 48 k-points, 6 steps): 12 s on 4 vCPUs (AMD EPYC).", "r²SCAN single point with band energies, 3 runs (9 atoms, 48 k-points): from 11 s (bands at 47 k-points) to 15 s (bands at 74 k-points) on 4 vCPUs (AMD EPYC), summing to 39 s.", "Together these used 4.9 vCPU-minutes."]}}